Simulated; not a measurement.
{"formula": "Na2Sc2Bi2O", "space_group": "I4/mmm", "property": "optical response and colour of a metal", "method": {"name": "r²SCAN", "program": "dft", "known_error": "In our tests on 21 metals, its reflectance near 633 nm missed the measured one by 4 percentage points in the median, but by 19 to 28 in copper, TiN and AuAl₂, and in an earlier test by 38 in VN."}, "notes": ["The spectrum is that of independent particles, without local fields or spin–orbit coupling. The free electrons' damping isn't calculated, but taken as 0.1 eV. The transitions between bands are smeared by 0.1 eV, and their lifetimes, which would smooth peaks and dips, are left out.", "A reflectance is a flat surface's at normal incidence, and the colour is that of its mirror reflection in daylight. They and ε are means over polarisations. The film is free-standing and has that mean ε, and the sunlight is AM1.5G. The sphere is far smaller than the wavelength, and a value for a range is a mean over photon energy. The dip is the lowest clear local minimum from 390 to 750 nm, and its place is only rough."], "caution": "Some of these results are doubtful; see the notes after them.", "structure": {"cell": {"a": 4.431, "c": 16.661}, "sites": [["Na", "4e", 0, 0, 0.1759], ["Sc", "4c", 0, 0.5, 0], ["Bi", "4e", 0, 0, 0.373], ["O", "2a", 0, 0, 0]], "relaxed_in": "r²SCAN", "starting_structure": "a calculated one from the Alexandria database"}, "values": {"unscreened_plasma_energy_of_free_electrons_eV": null, "polarisation_of_plasmon_and_onset": "none, as they are those of the mean ε", "lowest_plasmon_eV": null, "interband_onset_eV": null, "reflectance_percent": {"450 nm": 36, "550 nm": 31, "633 nm": 29, "650 nm": 31}, "permittivity_at_633_nm": {"ε1": 7.1, "ε2": 6.2}, "dip_in_reflectance": {"wavelength_nm": 600, "reflectance_percent": 28}, "interband_ε2": {"0.5 eV": 12, "0.75 eV": 10, "1 eV": 8.1, "1.25 eV": 6.7, "1.5 eV": 6.9, "2 eV": 5.8, "3 eV": 11, "5 eV": 4.9}, "colour_CIELAB": {"L*": 63, "a*": -3, "b*": -8, "C*": 8}, "sunlight_absorbed_by_an_opaque_piece_percent": 66, "daylight_through_a_10_nm_film_percent": 50, "width_of_hyperbolic_range_eV": 0.0, "absorption_of_a_small_sphere_in_water_um2_per_um3": {"400 to 700 nm": 10, "700 to 1350 nm": 5.2}, "mean_interband_ε2_from_800_to_2500_nm": 8.5}, "ground_state": {"method": "r²SCAN", "program": "dft", "energy_above_hull_meV_per_atom": 24, "magnetic_order": "none"}, "notes_on_the_results": {"notes": ["In this method it is a semimetal, whose few free carriers depend on how the Fermi level is smeared. Their plasma energy comes out about 0.8 eV (0.9 across c and 0.6 along c), which is too rough to count as a value, and the plasmon gets none either.", "Up to 8 eV, the mean ε₂ of the transitions between bands has local peaks of 13 at 3.4 eV and 5.9 at 5.8 eV. It is already over 1 at 0.3 eV, the lowest energy that is looked at, so no onset is given.", "At 633 nm, depending on the polarisation, it reflects 28% across c and 32% along c, a contrast of 4 points.", "Between 0.5 and 5 eV, a small sphere of it in water absorbs with its most prominent peak at 4.84 eV, where its cross-section for each volume is 78 μm² per μm³ and ε is −0.94 + 3.7i for the polarisation that absorbs most. The sphere's plasmon needs ε₁ near −3.5 and a small ε₂.", "From 4.98 eV to 6.08 eV, ε₁ is negative for one polarisation and positive for another, and that is the widest of several such stretches. But to count as hyperbolic it has to be larger in size than ε₂ in both, and no such range is 0.05 eV wide. Within that stretch it comes nearest at 5.61 eV, where ε is 2.8 + 4.5i across c and −4.6 + 7.5i along c.", "The remaining notes are on the crystal's structure and ground state.", "The ground state's bands, in r²SCAN, touch or overlap only slightly, and that functional can close a real gap.", "Spin–orbit coupling takes the ground state's density of states at the Fermi level from 0.05 to 0.08 per eV per atom."]}, "run_times": {"this_property": ["r²SCAN single point with independent-particle optics (7 atoms, 400 k-points, 200-point k-mesh for the optics, 96 bands, k·p interpolation between the k-points): 54 s on 4 vCPUs (Intel Xeon)."]}}